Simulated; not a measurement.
{"formula": "NpFe4Al8", "space_group": "I4/mmm", "property": "orbital make-up of the electronic states", "method": {"name": "r²SCAN, with Löwdin's projections of the states", "program": "our DFT code", "known_error": "In our tests on 61 crystals, our DFT code and VASP agreed within 0.05 eV on a centre and 1 point on a share nine times in ten, but another choice of orbitals often changes a share by 10 to 60% of itself, and typically moves a centre by 0.1 eV, or by 0.3 for an early metal's d and 0.7 for a metal's p."}, "notes": ["Our DFT code projects the states on free atoms' orbitals, made orthogonal by Löwdin's method, and our own script averages over energy, so counts and shares are approximate.", "A shell's centre is the mean energy of the middle 80% of its filled states, over all its element's atoms, and its marks are the means around their 10% and 90% points. Its count includes its share of the bonds, so a formally empty shell has one too.", "Energies are from the Fermi level, and states are counted down to −12 eV, or −17 for Np 6d and Al 3p. A shell may have gaps between its marks, so its centre is a mean and needn't be a level. Weight in a distant band can pull a mark far out, and the centre too.", "In reality the 5f states of Np are much changed by spin–orbit coupling and by correlation, which are left out, so their figures are only a rough guide.", "Densities of states are of both spins, and are converged to about 5%, except beside narrow peaks and in dips. Those at the Fermi level are averaged over about 0.1 eV, so beside a steep edge they take in its tail.", "The rest of the states lies in shells that aren't named, such as most elements' outer s, or in no orbital, as between the atoms. Most metals' empty p shells aren't projected on, so their neighbours' counts and shares take in part of that weight.", "The d shell of Np is wide enough to take in part of the neighbours' states, so its weight in the filled states and at the Fermi level can be too high.", "The remaining notes are on the crystal's structure and ground state.", "A partly filled 5f shell has several states in r²SCAN, and a calculation can end in one that is up to 0.1 eV per atom above the lowest, with another gap and another ranking of the magnetic orders. In our tests, r²SCAN's volumes for metals with moments on uranium, plutonium or americium ran from 6% too small to 15% too large.", "The ground state's moments on neptunium are the spins alone, without the orbital moments that spin–orbit coupling brings. The real moments on neptunium, and their order, may be quite different, and in many such metals they vanish.", "DFT can miss strong correlation in the 5f bands of neptunium, so the real states at the Fermi level may be quite different.", "r²SCAN can give a metal moments that are too large, or that the real one lacks, and can choose the wrong order."], "caution": "The crystal's structure or ground state is in some doubt; see the notes after the results.", "values": {"filled_shells": {"Np 6d": {"electrons_per_atom": 3.1, "centre_eV": -2.87, "lower_mark_eV": -6.5, "upper_mark_eV": -0.7}, "Np 5f": {"electrons_per_atom": 4.1, "centre_eV": -0.9, "lower_mark_eV": -1.9, "upper_mark_eV": -0.3}, "Fe 3d": {"electrons_per_atom": 6.9, "centre_eV": -2.21, "lower_mark_eV": -4.1, "upper_mark_eV": -0.6}, "Al 3p": {"electrons_per_atom": 2.2, "centre_eV": -3.71, "lower_mark_eV": -7.8, "upper_mark_eV": -0.9}}, "states_at_the_fermi_level_per_eV_per_atom": 0.45, "mean_states_per_eV_per_atom_in_ranges_from_the_fermi_level": {"−1.5 to 0 eV": 0.85, "−0.3 to 0 eV": 0.56, "0 to 0.3 eV": 0.47, "0 to 1.5 eV": 0.59}, "shares_at_the_fermi_level_percent": {"Fe 3d": 47, "Al 3p": 24, "Np 5f": 15, "Np 6d": 5, "the rest": 9}, "states_at_the_fermi_level_per_eV_per_atom_of_its_element": {"Np 6d": 0.28, "Np 5f": 0.9, "Fe 3d": 0.7, "Al 3p": 0.18}}, "structure": {"cell": {"a": 8.779, "c": 4.956}, "sites": [["Np", "2a", 0, 0, 0], ["Fe", "8f", 0.25, 0.25, 0.25], ["Al", "8i", 0.3436, 0, 0], ["Al", "8j", 0.2806, 0.5, 0]], "relaxed_in": "r²SCAN", "starting_structure": "a calculated one from the Materials Project"}, "ground_state": {"method": "r²SCAN", "program": "our DFT code", "energy_above_hull_meV_per_atom": 0, "magnetic_order": "ferrimagnetic", "kind_of_order_is_decided_in_this_method": false}, "notes_on_the_results": {"notes": ["Within 1.5 eV of the Fermi level the density of states, per eV and atom and averaged over about 0.1 eV, is highest (1.12) at −1.00 eV. Within 1.5 eV of the Fermi level it is lowest (0.40) at +0.45 eV.", "The remaining notes are on the crystal's structure and ground state.", "The magnetic order is undecided, since most of the net moment is that of Np spins, alone or in chains or layers, on which the other spins' couplings largely cancel, and no order was obtained that differs only in that these alternate.", "In its magnetic order, a distortion strains the crystal by up to 0.6% and shifts atoms by up to 0.01 Å, which is averaged out in the structure that is given."]}, "run_times": {"this_property": ["Our DFT code, r²SCAN single point with density of states (13 atoms, 8×8×8 k-mesh, 15×15×15 k-mesh for the density of states, spin-polarised): 1.9 min on 16 vCPUs (AMD EPYC)."]}}